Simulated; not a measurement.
{"formula": "BaCaAsCl", "space_group": "R3m", "property": "effective masses", "method": {"name": "r²SCAN+rVV10 without spin–orbit coupling or phonons, as the bare bands' conductivity masses, averaged over each edge's carriers at 300 K", "program": "The DFT code and BoltzTraP2 26.3.1", "known_error": "In our tests against HSE06 with spin–orbit coupling, r²SCAN's mean masses were 8% off for the electrons of 12 semiconductors and 13% off for the holes of nine, which were mostly too light."}, "notes": ["A carrier's mass is the harmonic mean over directions.", "The distance to the next band is the least at one k-point, among the states within 0.1 eV of the edge.", "Spin–orbit coupling splits a degenerate valence top, and can make the holes' density-of-states mass lighter.", "Coordinates of k are in the reciprocal axes of the conventional cell.", "The remaining notes are on the crystal's structure and ground state.", "The gap in r²SCAN+rVV10 is typically 20 to 30% too narrow, by our tests."], "structure": {"cell": {"a": 4.489, "c": 21.321}, "sites": [["Ba", "3a", 0, 0, 0], ["Ca", "3a", 0, 0, 0.4832], ["As", "3a", 0, 0, 0.7527], ["Cl", "3a", 0, 0, 0.237]], "relaxed_in": "r²SCAN+rVV10", "starting_structure": "a calculated one from the Open Quantum Materials Database"}, "values": {"electron_mass_mₑ": 0.49, "electron_masses_by_direction_mₑ": {"in the ab plane": 0.49, "along c": 0.48}, "electron_density_of_states_mass_mₑ": 1.2, "effective_density_of_conduction_states_at_300_K_per_cm3": 3.1e+19, "conduction_bottom_at": "zone-boundary point k = (0, 0.5, 1)", "distance_to_the_next_conduction_band_eV": 2.06, "hole_mass_mₑ": 2.8, "hole_masses_by_direction_mₑ": {"in the ab plane": 2.4, "along c": 4.5}, "hole_density_of_states_mass_mₑ": 4.5, "effective_density_of_valence_states_at_300_K_per_cm3": 2.4e+20, "valence_top_at": "Γ", "distance_to_the_next_valence_band_eV": 0.0}, "ground_state": {"method": "r²SCAN+rVV10", "program": "dft", "energy_above_hull_meV_per_atom": 60, "magnetic_order": "none"}, "notes_on_the_results": {"notes": ["Two bands meet at the valence top, to within 5 meV."]}, "run_times": {"this_property": ["r²SCAN+rVV10 single point with band energies, 4 runs (4 atoms, 108 k-points): from 13 s (bands at 58 k-points) to 18 s (bands at 291 k-points) on 4 vCPUs (Intel Xeon), summing to 61 s.", "r²SCAN+rVV10 single point with band energies, 2 runs (4 atoms, 108 k-points, bands at 320 k-points): 7 to 8 s each on 16 vCPUs (Intel Xeon).", "BoltzTraP2, band interpolation and Boltzmann transport (4 atoms, 3 bands, 692 irreducible k-points): 29 s on 4 vCPUs (Intel Xeon).", "Together these used 10 vCPU-minutes."]}}